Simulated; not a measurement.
{"formula": "Mg2SiO4", "space_group": "Fd-3m", "property": "point defect", "of": {"defect": "F on O's site"}, "method": {"name": "r²SCAN supercell at one k-point, searched from several starting structures in PBEsol, corrected for its size, and set against HSE06's band edges", "program": "VASP 6.6.1, with our DFT code for the band edges and the permittivity, and pydefect 0.10.1 for the correction", "known_error": "Twenty donors' levels were 0.15 eV from measured ones on average, but the seven deeper than 0.1 eV were 0.4 off and the worst 1.4; formation energies were 0.5 eV off for Schottky and Frenkel pairs, nearly all in halides, and a like calculation of neutral oxygen vacancies was 0.8 eV off."}, "notes": ["Charges from +1 to −1 were calculated, in a supercell of 84 atoms whose images lie 9.9 Å apart. There, at one mean-value k-point, away from Γ, VASP relaxed eleven defect structures with PBEsol, and then, with r²SCAN, the best at each charge that the defect held. A relaxation stops, often at its first step in the second functional, once it is predicted to gain under 4 meV more in the first or 8 meV in the second, and that gain is counted. One that runs out of steps may have up to 50 meV left. The size correction (after Kumagai and Oba) uses a static permittivity of 7.5.", "The remaining notes are on the crystal's structure and ground state.", "A real form can lie above another if it is made at high pressure or temperature. DFT can also misrank two forms, as r²SCAN puts rutile above anatase, and hcp Co above bcc.", "The gap in r²SCAN is typically 20 to 30% too narrow, by our tests."], "caution": "Some of these results are doubtful; see the notes after them.", "values": {"host_band_gap_eV": 6.98, "stable_charges": null, "transition_levels": [{"charges": "+1/0", "above_valence_band_eV": null, "below_conduction_band_eV": null}, {"charges": "0/-1", "above_valence_band_eV": null, "below_conduction_band_eV": null}], "formation_energy_with_fermi_level_at_valence_band_top_eV": {"+1": -2.67, "0": null, "-1": 8.65}, "formation_energy_with_fermi_level_in_mid_gap_eV": 0.82, "growth_for_these_energies": {"favours_the_defect": "most", "chemical_potentials_from_elements_at_0_K_eV": {"F": -5.37, "O": -4.66}, "in_equilibrium_with": ["the phases into which the crystal would decompose, in its place", "elemental Si", "solid Mg₁₄Si₅O₂₄", "solid MgSiO₃ from the Materials Project", "solid Mg₅Si₂O₈F₂ from the Materials Project"]}, "unpaired_electrons": {"+1": 0, "0": 1, "-1": 0}}, "structure": {"origin_choice": 2, "cell": {"a": 8.061}, "sites": [["Mg", "16c", 0, 0, 0], ["Si", "8b", 0.375, 0.375, 0.375], ["O", "32e", 0.2558, 0.2558, 0.2558]], "relaxed_in": "r²SCAN", "starting_structure": "a calculated one from the Materials Project"}, "ground_state": {"method": "r²SCAN", "program": "our DFT code", "energy_above_hull_meV_per_atom": 55, "magnetic_order": "none"}, "notes_on_the_results": {"notes": ["Aligned by the mean electrostatic potential, HSE06's valence-band top lies 0.89 eV below r²SCAN's, and its conduction-band bottom 0.13 eV above r²SCAN's, whose gap is 5.95 eV with the supercell's settings. Unless it is said below, a deep level stays put while those edges move, so its depth changes by that edge's shift.", "The charges' crossing (+1/−1) lies 5.66 eV above the valence-band top.", "At a charge of +1, it has 1 Si at 1.78 Å and 3 Mg at 2.24 Å, where O had 1 Si at 1.66 Å and 3 Mg at 2.06 Å. At a charge of −1, it has 3 Mg at 1.92 to 1.96 Å, where O had 1 Si at 1.66 Å and 3 Mg at 2.06 Å (of which 1 Si is now 3.05 Å away), and lies 0.4 Å off the site, and one Si atom has moved 1.0 Å away from the defect's site. At a charge of 0 the defect has the localised electron. 44% of its orbital is on one Si, with 36% in all on three O and 10% on one F nearby. The Si's 3 bonds to O, of 1.62 Å, lengthen by 0.06 Å, and its bond to F, of 1.78 Å, lengthens by 0.75 Å. A bond breaks between one F and one Si, which part from 1.78 to 2.53 Å.", "Lower forms of this crystal don't count as competing phases. So where a listed phase is only such a form with defects in it, as judged by its atoms' distances to their neighbours, its energy is raised by this crystal's height above that form. These energies put the crystal 27 meV per atom above its competing phases of other formulas, which is within the functional's error, so it is taken as level with them, which narrows the chemical potentials' range or fixes them.", "The following capture's numbers are only for information, and aren't settled, since the energy of one of its two charges isn't. At a charge of 0 the defect can capture a hole from the valence-band top, which frees 4.57 eV. The atoms then move, by 3.5 amu^½ Å in mass-weighted distance, and give 2.39 eV to phonons, so the emission peaks at 2.18 eV. Of that relaxation, 0.44 eV is the correction for the cell's size, mostly for the ions' polarisation beyond it. The motion and its forces are only those within the cell. By the forces that set off that motion, the phonons' mean energy is 64 meV, and so the Huang–Rhys factor is 37. That makes the band 0.92 eV wide at half its height in the cold, and 1.00 eV at 300 K. The two states' parabolas cross 0.50 eV up, which is the classical barrier to capture without light. Any error in HSE06's gap passes into these energies.", "At a charge of 0 the electron is loosely trapped. In our tests such ones came out up to 1.1 eV deeper than in HSE06, so that charge's energy and levels aren't settled.", "These numbers aren't settled, and are only for information. The charges that came out stable are +1, 0 and −1. With the Fermi level at the valence-band top, the formation energy came out at 1.90 eV at a charge of 0. A localised carrier's energy is from an orbital of the distorted cell without it, and moves with its band edge from r²SCAN to HSE06. Counted from the valence-band top, the runs put the level (+1/0) at 4.57 eV and the level (0/−1) at 6.75 eV.", "F₂ and O₂ are taken as no richer than at 1000 K and 1 bar, and all else is at 0 K. With the Fermi level less than 2.67 eV above the valence-band top its energy is below zero, so it would form until it had pushed the Fermi level back.", "Only the nearest neighbours are listed, so longer bonds may be left out. HSE06 often makes so wide a gap too narrow, by a few tenths of an eV or, in the widest, by over 2 eV, so levels may lie further from one edge or both than is given, and one just inside the true gap may be missed. The edges' error also passes into the formation energies of charged states, and of those with a shallow or localised carrier.", "The remaining notes are on the crystal's structure and ground state.", "The crystal lies 55 meV per atom above another structure of this formula, a measured one (COD 9014297) in space group Pnma."]}, "run_times": {"this_property": ["Our DFT code, r²SCAN single point (14 atoms, 4×4×4 k-mesh): 2 s on 4 vCPUs (AMD EPYC 9R45).", "Our DFT code, HSE06 single point with band energies (14 atoms, 4×4×4 k-mesh, bands at 1 k-point): 18 s on 16 vCPUs (AMD EPYC).", "Our DFT code, r²SCAN single point with band energies (14 atoms, 5×5×5 k-mesh, bands at 4 k-points): 6 s on 4 vCPUs (AMD EPYC).", "Our DFT code, r²SCAN DFPT Γ-point phonons, permittivity and Born charges with their ground state (14 atoms, 4×4×4 k-mesh, further k-points of its own for the field's response): 22 s on 4 vCPUs (AMD EPYC 9R45).", "pydefect, finite-size charge corrections, 14 runs: 2 to 3 s each on 4 vCPUs (AMD EPYC), summing to 33 s.", "Its runs, timed or not, include those on the perfect crystal, and any on an element, but not those behind its hull of competing phases."]}}